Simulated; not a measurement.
{"subject": "A step of wet etching: the Ge–O bond of Ge(OH)₃–OSiH₃, attacked in water by HO₂⁻, keeping its O–O bond, with 3 further water molecules", "context": "The cluster is a free molecule that stands for one site of SiGe's oxide, with no lattice to hold it. The etchant is met in the SC-1 clean. Clusters and etchants are crossed systematically, so this needn't be a workable etch, and one step's rate isn't a film's etch rate.", "cluster_smiles": "[OH][Ge:1]([OH])([OH])[O:2][SiH3]", "etchant_smiles": "[O-:3]O", "numbered_atoms": "1 is the centre, 2 leaves it, and 3 or an atom like it attacks. Protons on N, O, S and halogens are free to move, so the names are of the starting forms.", "total_charge": -1, "method": {"search": "A learned potential (OrbMol-v2), with a correction for the solvent that we fitted to DFT, searched at random for the complexes, intermediates and saddles, with protons passing directly or by way of the other molecules. It kept only paths on which the named etchant breaks the named bond, though a water may bind the centre too, and which leave the cluster's other bonds whole. So an attack by another of the molecules, on another bond or on a capping group may be faster. Most of that search ran on a quicker network that we taught to copy the potential, which then refined the lowest. All structures are closed shells, so no path by way of radicals, or of the solid's own electrons and holes, was searched.", "structures_and_vibrations": "B3LYP-D4 in PySCF, in a C-PCM continuum of water with SMD's radii (but at least 2 Å for metals), then converged the lowest candidates, followed each saddle downhill to both its ends by relaxations in short steps, and gave the vibrations, by differences of its forces. Its basis is def2-SVP on H to F, and def2-TZVP on heavier atoms without the main groups' f functions, with diffuse functions on N, chalcogens and halogens. Every structure, vibration and energy here is from DFT or beyond. ", "energies": "Final energies are single points by PySCF, in the def2-TZVPD basis with density fitting, in SMD's continuum of water at 25 °C, with SMD18's radii for Br and I and at least 2 Å for each metal. Elements past Kr have def2's scalar-relativistic core potentials, and there is no other relativity, no spin–orbit coupling and no counterpoise correction. The second continuum is C-PCM, with 1.2 times the van der Waals radii (1.32 Å for H, and at least 2.4 Å for metals) and no surface tensions. The values in a vacuum are on the same structures. There most ions with two or more negative charges don't bind their last electrons, which only the basis holds in. CCSD(T) is a composite estimate of its basis limit in a vacuum, with ωB97M-V's solvation energy added: Hartree–Fock in quadruple zeta, MP2's correlation extrapolated from triple and quadruple zeta (both by PySCF), and Psi4's DLPNO-CCSD(T) less its local MP2 in triple zeta, with its normal cut-offs, but for a tight one on pairs and looser ones on triples. The bases are jun-cc-pV(n+d)Z for H, B to F and Al to Cl, cc-pwCVnZ for the d block, and aug-cc-pwCVnZ less its highest diffuse shell for the heavier p block, with core potentials from Cu on. The d block's outer cores and the heavier p block's d shells are correlated, and other cores are frozen. On 14 small reactions of ours, the local approximation was 0.014 eV (0.6% of their mean size) from canonical CCSD(T) on average, and at most 0.04 eV (3%), and bound every complex a little too weakly.", "charges_and_bond_orders": "Charges, Wiberg's bond orders (both in intrinsic atomic orbitals) and frontier levels are ωB97M-V's in SMD. Atoms are numbered by their lines in that point's own structure, and angles are in degrees.", "free_energies": "A free energy adds to each method's energy the zero-point and thermal terms of a rigid rotor and harmonic oscillator, with Grimme's free-rotor entropy for soft modes, at 1 mol/L. Each state is the lowest arrangement that was found for it, with no symmetry number or entropy of conformers, so values are for one bond. Changes of conformer and of hydrogen bonds, the moves of protons away from an intermediate's centre or within the reactants' and products' complexes, and a metal's uptake of water are all taken to be fast.", "barriers_and_rates": "The barrier is the largest rise in free energy along the path, from the separate reactants, their complex, or any intermediate that is reached before that rise's top. B3LYP-D4, with estimated thermal terms, judges which minima off the path are so reached. But where such a minimum seemed deep enough to raise the barrier, and its way in lay within about 30 kJ/mol of that top, ωB97M-V at 25 °C settles it for all methods. Every method's barrier is along the path that is lowest by ωB97M-V, which needn't be its own lowest. Rates are Eyring's, with no tunnelling or recrossing. The continuum is that of pure water at 25 °C at every temperature, which is a rough stand-in for a hot or concentrated bath, and its own entropy is counted in the energy. Bringing molecules together costs a gas's entropy here, so a barrier from the separate reactants probably grows too fast with temperature, by roughly 15 kJ/mol in 100 K, and these rates give no reliable activation energy. One sort of minimum off the path doesn't count towards the barrier: one with another of the molecules on its centre, if breaking the named bond from there was found to be clearly easier than returning to the path."}, "known_errors": "These calculations missed their check against measurements, in every method. On 31 measured rates of molecules in water, ωB97M-V's barriers are 13 kJ/mol (17%) off on average, which is over a hundredfold in rate. It orders 49 of 53 clearly different pairs of molecules' rates rightly, but its differences are about as far off as the measured ones are large. Against 19 etch rates of Si, Ge and their compounds, each taken as one site's barrier, it's 27 kJ/mol (30%) off, and orders only 16 of 21 clear pairs rightly, so it doesn't predict selectivities. Its 22 activation energies are 30 kJ/mol (51%) too low on average. No molecule tested an oxidation, fluoride's attack on Si, or any bond of Si or Ge but Si–O, and nothing tested HfO₂, ZrO₂, a low-k film or any III–V compound but AlN. In our own tests, three new searches in place of the one, with an earlier and less thorough way of following them up, moved 102 barriers by 4 kJ/mol (6%) on average, 13 of them by over 10, and by at most 26. Converging and vibrating the structures again in a triple-zeta basis on every atom moved 21 smaller cases' barriers by 1.2 kJ/mol (1.4%) on average, and by at most 4. The forces leave out the grid's response. Adding it, on a finer grid, moved 34 structures' free energies by 0.3 kJ/mol on average (0.4% of a typical barrier), and by at most 3.", "separate_reactants": {"about": "The zero of every level is the cluster alone at 1 mol/L, and the etchant together with its waters at 1 mol/L, each in the continuum. The etchant's waters are arranged as in a further search, for forms with fewer hydrogen bonds, whose softer vibrations lower the free energy. ", "cluster": {"centre": "Ge2", "centre's_charge": 1.8, "centre's_neighbours": [{"atoms": "Ge2–O5", "group": "O(Si), which leaves", "length_ang": 1.762, "bond_order": 0.74, "charge": -0.98, "hydrogen_bonds_accepted": 0}, {"atoms": "Ge2–O1", "group": "OH", "length_ang": 1.772, "bond_order": 0.78, "charge": -0.86, "hydrogen_bonds_accepted": 0, "angle_from_the_leaving_atom": 102}, {"atoms": "Ge2–O3", "group": "OH", "length_ang": 1.771, "bond_order": 0.78, "charge": -0.87, "hydrogen_bonds_accepted": 0, "angle_from_the_leaving_atom": 113}, {"atoms": "Ge2–O4", "group": "OH", "length_ang": 1.771, "bond_order": 0.78, "charge": -0.87, "hydrogen_bonds_accepted": 0, "angle_from_the_leaving_atom": 112}], "highest_filled_eV": -11.138, "lowest_empty_eV": 0.47, "imaginary_modes_counted_as_real_per_cm": ["2i"]}, "etchant_with_its_waters": {"molecules": "HO₂⁻ + 3 H₂O", "highest_filled_eV": -8.871, "imaginary_modes_counted_as_real_per_cm": ["54i"]}}, "mechanism": "associative: the centre takes a new group, and the bond breaks afterwards", "lowest_path_found": [{"point": "the reactants' complex", "molecules": "GeSiH₅O₄⁻ + H₂O₂ + 3 H₂O", "free_energy_at_25_C_kJ_per_mol": {"ωB97M-V": 7.9, "PBE0-D3(BJ)": 1.7, "r²SCAN-D4": -2.7, "LC-ωPBE-D3(BJ)": 13.2, "ωB97M-V in C-PCM": -3.2}, "energy_without_thermal_terms_by_ωB97M-V_kJ_per_mol": -80.1, "centre": "Ge2", "centre's_charge": 1.71, "centre's_neighbours": [{"atoms": "Ge2–O5", "group": "O(Si), which leaves", "length_ang": 1.795, "bond_order": 0.68, "charge": -0.99, "hydrogen_bonds_accepted": 0}, {"atoms": "Ge2–O1", "group": "OH", "length_ang": 1.795, "bond_order": 0.73, "charge": -0.92, "hydrogen_bonds_accepted": 0, "angle_from_the_leaving_atom": 106}, {"atoms": "Ge2–O3", "group": "OH", "length_ang": 1.782, "bond_order": 0.77, "charge": -0.91, "hydrogen_bonds_accepted": 0, "angle_from_the_leaving_atom": 101}, {"atoms": "Ge2–O4", "group": "O", "length_ang": 1.728, "bond_order": 0.96, "charge": -1.02, "hydrogen_bonds_accepted": 2, "angle_from_the_leaving_atom": 113}]}, {"point": "saddle 1", "what": "Between the two ends of its descents, Ge2–O7 forms.", "unstable_mode_per_cm": "80i", "that_mode_mostly_changes": ["Ge2–O7"], "free_energy_at_25_C_kJ_per_mol": {"ωB97M-V": 28.9, "PBE0-D3(BJ)": 26.8, "r²SCAN-D4": 16.5, "LC-ωPBE-D3(BJ)": 37.3, "ωB97M-V in C-PCM": 13.1}, "energy_without_thermal_terms_by_ωB97M-V_kJ_per_mol": -57.9, "centre": "Ge2", "centre's_charge": 1.74, "centre's_neighbours": [{"atoms": "Ge2–O5", "group": "O(Si), which leaves", "length_ang": 1.79, "bond_order": 0.69, "charge": -1.0, "hydrogen_bonds_accepted": 0}, {"atoms": "Ge2–O1", "group": "OH", "length_ang": 1.773, "bond_order": 0.79, "charge": -0.89, "hydrogen_bonds_accepted": 0, "angle_from_the_leaving_atom": 99}, {"atoms": "Ge2–O3", "group": "OH", "length_ang": 1.774, "bond_order": 0.78, "charge": -0.89, "hydrogen_bonds_accepted": 0, "angle_from_the_leaving_atom": 102}, {"atoms": "Ge2–O4", "group": "OH", "length_ang": 1.769, "bond_order": 0.79, "charge": -0.9, "hydrogen_bonds_accepted": 0, "angle_from_the_leaving_atom": 102}, {"atoms": "Ge2–O7", "group": "O(O)", "length_ang": 2.907, "bond_order": 0.09, "charge": -0.57, "hydrogen_bonds_accepted": 2, "angle_from_the_leaving_atom": 175}]}, {"point": "intermediate 1", "what": "an adduct", "molecules": "GeSiH₇O₆⁻ + 3 H₂O", "free_energy_at_25_C_kJ_per_mol": {"ωB97M-V": -10.1, "PBE0-D3(BJ)": -4.8, "r²SCAN-D4": -17.7, "LC-ωPBE-D3(BJ)": 1.1, "ωB97M-V in C-PCM": -24.1}, "energy_without_thermal_terms_by_ωB97M-V_kJ_per_mol": -99.9, "centre": "Ge2", "centre's_charge": 1.71, "centre's_neighbours": [{"atoms": "Ge2–O5", "group": "O(Si), which leaves", "length_ang": 1.863, "bond_order": 0.58, "charge": -1.02, "hydrogen_bonds_accepted": 0}, {"atoms": "Ge2–O1", "group": "OH", "length_ang": 1.808, "bond_order": 0.72, "charge": -0.9, "hydrogen_bonds_accepted": 0, "angle_from_the_leaving_atom": 90}, {"atoms": "Ge2–O3", "group": "OH", "length_ang": 1.817, "bond_order": 0.69, "charge": -0.88, "hydrogen_bonds_accepted": 0, "angle_from_the_leaving_atom": 91}, {"atoms": "Ge2–O4", "group": "OH", "length_ang": 1.822, "bond_order": 0.67, "charge": -0.85, "hydrogen_bonds_accepted": 1, "angle_from_the_leaving_atom": 93}, {"atoms": "Ge2–O7", "group": "O(O)", "length_ang": 1.961, "bond_order": 0.49, "charge": -0.53, "hydrogen_bonds_accepted": 1, "angle_from_the_leaving_atom": 176}]}, {"point": "saddle 2", "what": "Between the two ends of its descents, Ge2–O5 breaks.", "unstable_mode_per_cm": "82i", "that_mode_mostly_changes": ["Ge2–O5"], "free_energy_at_25_C_kJ_per_mol": {"ωB97M-V": 35.4, "PBE0-D3(BJ)": 34.8, "r²SCAN-D4": 23.2, "LC-ωPBE-D3(BJ)": 44.2, "ωB97M-V in C-PCM": 25.3}, "energy_without_thermal_terms_by_ωB97M-V_kJ_per_mol": -52.7, "centre": "Ge2", "centre's_charge": 1.73, "centre's_neighbours": [{"atoms": "Ge2–O5", "group": "O(Si), which leaves", "length_ang": 2.597, "bond_order": 0.14, "charge": -1.02, "hydrogen_bonds_accepted": 2}, {"atoms": "Ge2–O1", "group": "OH", "length_ang": 1.773, "bond_order": 0.79, "charge": -0.86, "hydrogen_bonds_accepted": 0, "angle_from_the_leaving_atom": 73}, {"atoms": "Ge2–O3", "group": "OH", "length_ang": 1.77, "bond_order": 0.79, "charge": -0.88, "hydrogen_bonds_accepted": 0, "angle_from_the_leaving_atom": 86}, {"atoms": "Ge2–O4", "group": "OH", "length_ang": 1.792, "bond_order": 0.74, "charge": -0.88, "hydrogen_bonds_accepted": 0, "angle_from_the_leaving_atom": 165}, {"atoms": "Ge2–O8", "group": "O(O)", "length_ang": 1.84, "bond_order": 0.66, "charge": -0.51, "hydrogen_bonds_accepted": 1, "angle_from_the_leaving_atom": 78}]}, {"point": "the products' complex", "molecules": "GeH₄O₅ + SiH₃O⁻ + 3 H₂O", "free_energy_at_25_C_kJ_per_mol": {"ωB97M-V": 13.1, "PBE0-D3(BJ)": 5.6, "r²SCAN-D4": -3.4, "LC-ωPBE-D3(BJ)": 19.8, "ωB97M-V in C-PCM": 0.9}, "energy_without_thermal_terms_by_ωB97M-V_kJ_per_mol": -69.2, "centre": "Ge2", "centre's_charge": 1.77, "centre's_neighbours": [{"atoms": "Ge2–O5", "group": "O(Si), which leaves", "length_ang": 3.528, "bond_order": 0, "charge": -1.03, "hydrogen_bonds_accepted": 3}, {"atoms": "Ge2–O1", "group": "OH", "length_ang": 1.767, "bond_order": 0.8, "charge": -0.9, "hydrogen_bonds_accepted": 0}, {"atoms": "Ge2–O3", "group": "OH", "length_ang": 1.75, "bond_order": 0.85, "charge": -0.9, "hydrogen_bonds_accepted": 0}, {"atoms": "Ge2–O4", "group": "OH", "length_ang": 1.772, "bond_order": 0.79, "charge": -0.86, "hydrogen_bonds_accepted": 0}, {"atoms": "Ge2–O7", "group": "O(O)", "length_ang": 1.834, "bond_order": 0.64, "charge": -0.52, "hydrogen_bonds_accepted": 1}]}], "barrier": {"at_25_C_kJ_per_mol": {"ωB97M-V": 45.5, "PBE0-D3(BJ)": 39.6, "r²SCAN-D4": 40.9, "LC-ωPBE-D3(BJ)": 44.2, "ωB97M-V in C-PCM": 49.4}, "range_over_the_methods_kJ_per_mol": 9.8, "that_range_as_percent_of_ωB97M-V's_barrier": 22, "by_ωB97M-V_it_runs": "from intermediate 1 to saddle 2", "its_parts_by_ωB97M-V_kJ_per_mol": {"energy_in_a_vacuum": 56.0, "the_continuum": -8.9, "zero_point_energy": -3.3, "thermal_enthalpy": -1.7, "minus_T_times_entropy": 3.4}, "the_same_rise_by_the_structures'_B3LYP-D4_kJ_per_mol": 36.5}, "rates": [{"celsius": 25, "barrier_by_ωB97M-V_kJ_per_mol": 45.5, "log10_of_the_rate_per_second_with_1_mol_per_L_of_etchant": {"ωB97M-V": 4.8, "PBE0-D3(BJ)": 5.9, "r²SCAN-D4": 5.6, "LC-ωPBE-D3(BJ)": 5.0, "ωB97M-V in C-PCM": 4.1}, "log10_of_the_dilute_rate_constant_from_the_separate_reactants_by_ωB97M-V_L_per_mol_s": 6.6}, {"celsius": 80, "barrier_by_ωB97M-V_kJ_per_mol": 48.9, "log10_of_the_rate_per_second_with_1_mol_per_L_of_etchant": {"ωB97M-V": 5.6, "PBE0-D3(BJ)": 5.7, "r²SCAN-D4": 6.7, "LC-ωPBE-D3(BJ)": 4.3, "ωB97M-V in C-PCM": 5.5}}], "other_minima": [{"point": "intermediate 2", "what": "an adduct", "molecules": "GeSiH₇O₅⁻ + H₂O₂ + 2 H₂O", "free_energy_at_25_C_kJ_per_mol": {"ωB97M-V": -9.7, "PBE0-D3(BJ)": -4.9, "r²SCAN-D4": -14.8, "LC-ωPBE-D3(BJ)": -1.1, "ωB97M-V in C-PCM": -21.8}, "energy_without_thermal_terms_by_ωB97M-V_kJ_per_mol": -102.3, "centre": "Ge2", "centre's_charge": 1.71, "centre's_neighbours": [{"atoms": "Ge2–O5", "group": "O(Si), which leaves", "length_ang": 1.891, "bond_order": 0.55, "charge": -1.02, "hydrogen_bonds_accepted": 0}, {"atoms": "Ge2–O1", "group": "OH", "length_ang": 1.816, "bond_order": 0.71, "charge": -0.89, "hydrogen_bonds_accepted": 0, "angle_from_the_leaving_atom": 91}, {"atoms": "Ge2–O3", "group": "OH", "length_ang": 1.829, "bond_order": 0.66, "charge": -0.85, "hydrogen_bonds_accepted": 1, "angle_from_the_leaving_atom": 89}, {"atoms": "Ge2–O4", "group": "OH", "length_ang": 1.824, "bond_order": 0.67, "charge": -0.85, "hydrogen_bonds_accepted": 1, "angle_from_the_leaving_atom": 89}, {"atoms": "Ge2–O9", "group": "OH", "length_ang": 1.885, "bond_order": 0.58, "charge": -0.88, "hydrogen_bonds_accepted": 1, "angle_from_the_leaving_atom": 178}]}], "net_reaction": {"about": "That bond's reaction with the neutral reagent, between separate molecules in the continuum with no explicit water, each at 1 mol/L but for water, which is pure. Against eight measured equilibria, ωB97M-V's net reactions are 28 kJ/mol (109%) too favourable for the four in which HF replaces a borate's OH, and 6 (47%) off on average for the rest.", "smiles": "OO + [OH][Ge]([OH])([OH])[O][SiH3] >> O[O][Ge]([OH])([OH])[OH] + O[SiH3]", "free_energy_at_25_C_kJ_per_mol": {"ωB97M-V": 21.6, "PBE0-D3(BJ)": 22.5, "r²SCAN-D4": 17.8, "LC-ωPBE-D3(BJ)": 25.4, "CCSD(T)": 21.1, "ωB97M-V in C-PCM": 22.3}, "energy_without_thermal_terms_by_ωB97M-V_kJ_per_mol": 23.6}, "other_saddles_or_held_points": {"about": "These are the structures' own B3LYP-D4 energies, with no thermal terms, above the reactants' complex. None is on the paths above.", "list": [{"between": ["intermediate 1", "an adduct"], "is_a_saddle": true, "energy_kJ_per_mol": 30.9, "changing_bonds_ang": ["Ge–O 2.94"]}, {"between": ["the reactants' complex", "intermediate 2"], "is_a_saddle": true, "energy_kJ_per_mol": 40.0, "changing_bonds_ang": ["Ge–O 2.40", "O–H 1.44", "O–H 1.06"]}, {"between": ["the products' complex", "an adduct"], "is_a_saddle": true, "energy_kJ_per_mol": 45.5, "changing_bonds_ang": ["Ge–O 2.52"]}, {"between": ["an adduct", "an adduct"], "is_a_saddle": true, "energy_kJ_per_mol": 58.8, "changing_bonds_ang": ["O–H 1.29", "O–H 1.58", "O–H 1.02", "O–H 1.14"]}, {"between": ["the products' complex", "an adduct"], "is_a_saddle": true, "energy_kJ_per_mol": 61.2, "changing_bonds_ang": ["Ge–O 2.03", "O–H 1.33", "O–H 1.54", "O–H 1.03", "O–H 1.11"]}]}, "starts_in_the_search": 9230, "doubts": ["Some of these results are doubtful; see the notes after them."], "series": ["Ge–OSiH₃, with OH or F on the centre, in which what changes is the number of F groups on the centre", "Ge(OH)₃–OSiH₃ with each etchant"], "structures_ang": {"the separate cluster": ["O 1.865 -1.162 -1.121", "Ge 0.266 -0.451 -0.840", "O -0.191 0.815 -1.991", "O -1.086 -1.580 -1.021", "O 0.420 0.152 0.808", "Si -0.483 0.978 1.921", "H 1.944 -1.561 -2.004", "H 0.478 1.516 -2.065", "H -0.996 -2.368 -0.460", "H -0.630 2.396 1.510", "H 0.240 0.899 3.210", "H -1.827 0.366 2.054"], "the reactants' complex": ["O -1.599 -0.425 -1.321", "Ge -0.019 0.427 -1.291", "O 1.134 -0.548 -2.237", "O 0.441 0.860 0.317", "O -0.216 1.856 -2.360", "Si -0.365 3.472 -2.086", "O -2.404 -0.165 1.353", "O -1.666 0.988 1.821", "O 2.048 -2.598 -0.645", "O 1.379 -1.194 1.601", "O -0.991 -2.068 2.598", "H -1.993 -0.380 -0.417", "H 1.473 -1.314 -1.708", "H 1.059 -0.352 1.124", "H -0.668 4.120 -3.385", "H 0.893 4.042 -1.540", "H -1.465 3.756 -1.128", "H -0.830 0.976 1.227", "H 3.010 -2.692 -0.715", "H -1.949 -0.922 1.824", "H 1.895 -2.147 0.224", "H 2.070 -0.915 2.220", "H -0.085 -1.819 2.278", "H -1.150 -2.958 2.248"], "saddle 1": ["O 1.805 -0.505 0.499", "Ge 0.288 0.155 1.137", "O -0.909 -1.053 1.642", "O -0.326 1.629 0.374", "O 0.874 0.766 2.714", "Si 0.371 0.660 4.275", "O -0.724 -0.578 -1.488", "O -1.093 0.744 -2.000", "O -2.775 -1.535 -0.283", "O 1.013 1.103 -3.770", "O 1.677 -1.045 -2.190", "H 1.794 -0.742 -0.460", "H -1.628 -1.228 0.980", "H -0.645 1.442 -0.552", "H 0.503 -0.726 4.791", "H -1.045 1.085 4.418", "H 1.232 1.560 5.081", "H -0.390 0.938 -2.670", "H -3.478 -0.869 -0.267", "H -2.035 -1.140 -0.862", "H 1.472 0.350 -3.331", "H 1.540 1.886 -3.546", "H 0.677 -0.943 -1.983", "H 1.804 -1.951 -2.508"], "intermediate 1": ["O -0.074 1.993 1.756", "Ge 0.057 0.305 1.123", "O -0.960 -1.111 1.633", "O 1.242 0.055 -0.239", "O 1.322 -0.102 2.430", "Si 1.554 -1.399 3.390", "O -1.374 0.651 -0.173", "O -1.423 2.023 -0.633", "O 0.598 -0.687 -2.786", "O -2.078 -1.085 -2.104", "O -0.055 1.968 -2.966", "H -0.598 2.498 1.106", "H -1.805 -1.117 1.157", "H 2.104 -0.199 0.127", "H 0.496 -1.545 4.426", "H 1.619 -2.674 2.623", "H 2.854 -1.226 4.093", "H -0.880 2.009 -1.470", "H 0.895 -0.510 -1.861", "H -0.334 -0.980 -2.667", "H -1.870 -0.452 -1.366", "H -2.293 -1.921 -1.664", "H 0.764 2.484 -2.926", "H 0.239 1.022 -3.008"], "saddle 2": ["O 2.379 -0.313 0.154", "Ge 1.038 -1.275 -0.495", "O 0.224 -2.355 0.647", "O 2.008 -2.262 -1.633", "O -0.030 0.674 0.850", "Si -0.562 0.509 2.373", "O -1.316 0.062 -1.183", "O -0.110 -0.532 -1.725", "O -2.437 -2.189 -0.002", "O 0.920 2.973 -0.100", "O 1.092 1.891 -2.677", "H 1.957 0.389 0.685", "H -0.758 -2.365 0.499", "H 1.477 -2.949 -2.065", "H -1.845 -0.250 2.450", "H -0.810 1.838 3.008", "H 0.422 -0.203 3.240", "H -0.944 0.469 -0.308", "H -2.233 -1.349 -0.476", "H -2.986 -1.920 0.751", "H 0.228 3.645 -0.010", "H 0.533 2.144 0.305", "H 1.055 2.351 -1.808", "H 0.699 1.018 -2.481"], "the products' complex": ["O 1.274 -2.193 0.856", "Ge 0.743 -1.876 -0.799", "O 1.350 -0.417 -1.551", "O 1.250 -3.189 -1.877", "O 0.718 1.576 -0.075", "Si 1.482 2.999 -0.071", "O -1.084 -1.849 -0.643", "O -1.688 -1.231 -1.807", "O -2.166 -0.774 1.693", "O -1.744 1.247 -0.900", "O 0.492 0.059 2.112", "H 1.046 -1.396 1.421", "H 1.131 0.409 -0.979", "H 0.951 -4.060 -1.569", "H 0.590 4.127 -0.482", "H 2.650 3.021 -1.005", "H 2.015 3.353 1.281", "H -1.747 -0.268 -1.508", "H -2.436 -1.509 2.263", "H -1.851 -1.198 0.864", "H -2.301 1.237 -0.107", "H -0.809 1.418 -0.561", "H 0.597 0.676 1.330", "H -0.465 -0.161 2.112"], "intermediate 2": ["O 2.475 -0.435 1.704", "Ge 1.030 -0.238 0.620", "O 1.295 -0.341 -1.187", "O -0.648 0.047 1.276", "O 0.696 -2.100 0.653", "Si -0.345 -3.023 1.500", "O -1.150 1.542 -2.483", "O 0.176 1.274 -2.985", "O 1.299 1.627 0.582", "O -2.345 -0.478 -0.915", "O -0.480 3.236 -0.557", "H 2.601 -1.379 1.884", "H 1.176 -1.264 -1.464", "H -0.791 0.993 1.440", "H -0.346 -2.695 2.953", "H 0.068 -4.447 1.359", "H -1.746 -2.914 1.012", "H 0.565 0.661 -2.295", "H 0.188 2.650 -0.095", "H -0.978 2.231 -1.772", "H 2.198 1.856 0.304", "H -1.935 0.166 -1.532", "H -1.822 -0.359 -0.093", "H -1.182 3.390 0.094"]}, "notes_on_the_results": {"doubts": ["A side branch leads to intermediate 2, with another of the molecules bound to the centre. By our calculation of a like case, in which that molecule is the etchant, breaking the named bond from there, or one like it, is easier than returning to the path. That rival reaction may well be the main one, and the barrier leaves its branch out."]}, "run_times": ["search by a learned potential (OrbMol-v2) plus a model of solvation (24 atoms): 629 s on 32 vCPUs (Intel Xeon).", "convergence of saddles, with the descents to their ends, by B3LYP-D4 in C-PCM water, in PySCF, 7 runs (24 atoms): 365 to 856 s each on 8 vCPUs (AMD EPYC, Intel Xeon).", "relaxation of the lowest candidates by B3LYP-D4 in C-PCM water, in PySCF, 4 runs (24 atoms): 378 to 599 s each on 8 vCPUs (AMD EPYC, Intel Xeon).", "vibrations by B3LYP-D4 in C-PCM water, in PySCF, 6 runs (24 atoms): 646 to 1,261 s each on 16 vCPUs (AMD EPYC, Intel Xeon).", "def2-TZVPD single points in PySCF, in four functionals in SMD water, and in ωB97M-V also in C-PCM and a vacuum, 14 runs (4 to 24 atoms): 22 to 1,200 s each on 4 vCPUs (AMD EPYC, Intel Xeon).", "search by a learned potential (OrbMol-v2) plus a model of solvation, 2 runs (12 atoms): 72 to 329 s each on 16 vCPUs (AMD EPYC).", "relaxation of the lowest candidates by B3LYP-D4 in C-PCM water, in PySCF, 5 runs (4 to 12 atoms): 17 to 307 s each on 4 vCPUs (AMD EPYC, Intel Xeon).", "vibrations by B3LYP-D4 in C-PCM water, in PySCF, 5 runs (4 to 12 atoms): 13 to 275 s each on 4 vCPUs (AMD EPYC).", "search by a learned potential (OrbMol-v2) plus a model of solvation, 3 runs (4 to 10 atoms): 18 to 143 s each on 4 vCPUs (AMD EPYC)."]}